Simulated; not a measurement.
{"formula": "Li2SrSnO4", "space_group": "I-42m", "property": "refractive index and optical absorption", "method": {"name": "r²SCAN by independent particles, moved to HSE06's gap, without excitons, local fields, phonons or spin–orbit coupling", "program": "dft", "known_error": "In our tests on 54 crystals with direct gaps over 1.2 eV, it missed the refractive index measured below the gap by 3% on average, while Abbe numbers were about a quarter too high, and absorption near the edge was often only half the measured."}, "notes": ["The remaining notes are on the crystal's structure and ground state.", "The gap in r²SCAN is typically 20 to 30% too narrow, by our tests."], "structure": {"cell": {"a": 5.419, "c": 6.913}, "sites": [["Li", "4d", 0, 0.5, 0.25], ["Sr", "2a", 0, 0, 0], ["Sn", "2b", 0, 0, 0.5], ["O", "8i", 0.2095, 0.2095, 0.336]], "relaxed_in": "r²SCAN", "starting_structure": "a calculated one, made by putting other elements into a structure from the Materials Project or the Crystallography Open Database and relaxing it with the learned potential PET-OMat"}, "values": {"refractive_index_at_long_wavelengths": 1.81, "electronic_permittivity": 3.27, "refractive_index_at_589_nm": 1.84, "refractive_index_at_589_nm_by_polarisation": {"across c": 1.83, "along c": 1.87}, "birefringence_at_long_wavelengths": 0.034, "birefringence_at_589_nm": 0.038, "abbe_number": 33, "onset_of_direct_absorption_at_1_per_μm_eV": 4.53, "onset_above_band_gap_eV": 0.01, "onset_of_direct_absorption_at_10_per_μm_eV": 4.9, "direct_absorption_at_589_nm_per_μm": 0, "efficiency_of_an_ideal_solar_cell_0.5_μm_thick_by_direct_absorption_percent": 0.0}, "ground_state": {"method": "r²SCAN", "program": "dft", "energy_above_hull_meV_per_atom": 48, "magnetic_order": "none"}, "notes_on_the_results": {"notes": ["Every transition is moved up by 1.02 eV, which makes the least direct gap 4.52 eV, as in HSE06. That is also its band gap.", "The transition across r²SCAN's least direct gap, at Γ, is allowed: its Kane energy 2|p|²/m is 3.48 eV, as a mean over polarisations (5.2 across c and 0.00 along c). That is summed over the 2 transitions within about 0.03 eV of the lowest. Another strong transition lies only 0.09 eV higher, and isn't counted.", "The polarisations' onsets lie close together: their spread, from where one reaches 1 per μm to where all do, is 0.07 eV.", "Up to 12 eV, the mean ε₂, smoothed by 0.1 eV, has peaks of 2.8 at 6.7 eV, 4.0 at 9.4 eV and 3.6 at 10.6 eV.", "The onsets share the error of HSE06's gap. In our tests on crystals other than halides to which it gave 4 to 6 eV, HSE06 missed 14 measured band gaps by 0.4 eV on average, nearly always too narrow, and 28 edges of absorption by as much, either way."]}, "run_times": {"this_property": ["HSE06 single point with band energies (8 atoms, 75 k-points, bands at 4 k-points): 7 s on 16 vCPUs (AMD EPYC).", "r²SCAN single point with independent-particle optics (8 atoms, 192 k-points, 48-point k-mesh for the optics, 56 bands, k·p interpolation between the k-points): 34 s on 4 vCPUs (Intel Xeon).", "r²SCAN single point with independent-particle optics (8 atoms, 192 k-points, 1 k-point for the optics, 18 empty bands): 14 s on 4 vCPUs (Intel Xeon).", "Together these used 5.1 vCPU-minutes."]}}